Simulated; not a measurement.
{"formula": "Rh5PtZn6", "space_group": "Cmmm", "property": "relaxed structure and formation energy", "method": {"name": "r²SCAN", "program": "dft", "known_error": "On alloys and other crystals with few anions or none in our tests, it missed measured formation enthalpies by 0.05 eV per atom and volumes by 1.5% on average. Its competing phases and elements may have used any of our builds. Put on one zero, their energies agreed within 0.13 meV per atom in nine of ten, but about one magnetic run in fifty ended in another state."}, "notes": ["A learned potential took the relaxation's first steps, and DFT finished it. No distortion of lower symmetry was looked for, except any that an order of spins or orbitals brings, so the crystal may be unstable against one.", "The values with spin–orbit coupling rest on a further run, with no atom moved. All the others leave it out.", "The hull is built from a list of measured and predicted phases of these elements, in the same method. Most of those were relaxed by a learned potential and then loosely by DFT, which in a few left the potential's cell as it was.", "In our tests the cohesive energies of 22 transition metals missed by 0.4 eV per atom on average, and a compound carries its elements' errors in proportion.", "The states at the Fermi level are averaged over about 0.1 eV.", "A label such as Rh1 counts that element's sites, in the structure's order.", "The formation energy is relative to fcc Rh, fcc Pt and hcp Zn.", "Our list of phases has no other structure of this formula, so none was compared."], "values": {"formation_energy_eV_per_atom": -0.486, "energy_above_hull_meV_per_atom": 2, "cohesive_energy_eV_per_atom": 3.96, "band_gap_eV": 0.0, "states_at_fermi_level_per_eV_per_atom": 0.4, "unenhanced_sommerfeld_coefficient_mJ_per_K2_per_mol_of_atoms": 0.93, "density_g_per_cm3": 11.37, "volume_Å3_per_atom": 13.41, "magnetic_order": "none", "formation_energy_with_spin_orbit_eV_per_atom": -0.479, "band_gap_with_spin_orbit_eV": 0.0, "states_at_fermi_level_with_spin_orbit_per_eV_per_atom": 0.41, "dimensions_of_bonding": 3, "is_polar": false, "nearest_neighbours_Å": {"Rh–Zn": 2.57, "Pt–Zn": 2.61}, "neighbours": {"Rh1": "8 Zn (4 at 2.58 and 4 at 2.60 Å), 4 Rh at 2.99 Å and 2 Pt at 3.00 Å", "Rh2": "8 Zn (2 at 2.57, 2 at 2.58 and 4 at 2.59 Å) and 6 Rh (4 at 2.99 and 2 at 3.00 Å)", "Rh3": "8 Zn (2 at 2.59 and 6 at 2.60 Å), 2 Pt at 2.99 Å and 4 Rh (2 at 3.00 and 2 at 3.01 Å)", "Pt": "8 Zn at 2.61 Å and 6 Rh (4 at 2.99 and 2 at 3.00 Å)", "Zn1": "6 Rh (4 at 2.58 and 2 at 2.60 Å), 2 Pt at 2.61 Å and 6 Zn (1 at 2.94, 4 at 3.01 and 1 at 3.05 Å)", "Zn2": "7 Rh (1 at 2.57, 3 at 2.59 and 3 at 2.60 Å), 1 Pt at 2.61 Å and 6 Zn at 2.96 to 3.02 Å"}, "lowest_mixture_of_other_formulas": [{"formula": "Rh3PtZn4", "space_group": "R-3m", "share_of_atoms": 0.667, "formation_energy_eV_per_atom": -0.514, "structure_is_by_analogy": true}, {"formula": "RhZn", "space_group": "Pm-3m", "share_of_atoms": 0.333, "formation_energy_eV_per_atom": -0.436, "structure_is_from": "the Materials Project"}], "energy_above_that_mixture_meV_per_atom": 2}, "structure": {"cell": {"a": 4.232, "b": 12.696, "c": 5.991}, "sites": [["Rh", "2a", 0, 0, 0], ["Rh", "4i", 0, 0.3333, 0], ["Rh", "4j", 0, 0.334, 0.5], ["Pt", "2d", 0, 0, 0.5], ["Zn", "4l", 0, 0.5, 0.2454], ["Zn", "8n", 0, 0.1682, 0.2483]], "relaxed_in": "r²SCAN", "before_relaxation": {"source": "a calculated one from the Alexandria database", "space_group": "Cmmm", "cell": {"a": 4.278, "b": 12.841, "c": 6.075}, "sites": [["Rh", "2a", 0, 0, 0], ["Rh", "4i", 0, 0.3333, 0], ["Rh", "4j", 0, 0.3342, 0.5], ["Pt", "2d", 0, 0, 0.5], ["Zn", "4l", 0, 0.5, 0.2461], ["Zn", "8n", 0, 0.1681, 0.2488]]}}, "notes_on_the_results": {"notes": ["The relaxed crystal is itself among the listed phases, one from Alexandria.", "No lower state came from starting with parallel spins."]}, "run_times": {"relaxation_and_ground_state": ["The learned potential PET-MAD, first guess at the structure, which DFT may not use (12 atoms): 14 s on 4 vCPUs (AMD EPYC).", "r²SCAN single point, 5 runs (12 atoms): from 12 s (192 k-points, light settings) to 27 s (540 k-points) on 4 vCPUs (AMD EPYC), summing to 98 s.", "r²SCAN relaxation (12 atoms, 216 k-points, 4 steps): 12 s on 16 vCPUs (AMD EPYC).", "r²SCAN single point with band energies (12 atoms, 270 k-points, bands at 244 k-points): 14 s on 16 vCPUs (AMD EPYC).", "r²SCAN single point with density of states (12 atoms, 144 k-points, 1,152-point k-mesh for the density of states): 14 s on 16 vCPUs (AMD EPYC).", "r²SCAN+SOC single point with density of states (12 atoms, 144 k-points, 1,152-point k-mesh for the density of states): 37 s on 16 vCPUs (AMD EPYC).", "Together these used 28 vCPU-minutes."]}}